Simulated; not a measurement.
{"property": "capture of carriers at a defect's level", "host": "monoclinic HfO₂", "formula": "HfO2", "space_group": "P2_1/c", "defect": "S on a site of O next to W on a site of Hf", "symbol": "S_O–W_Hf", "level": "(0/-1)", "lies_on": "site 2 of O's 2 kinds (3 Hf at a mean 2.08 Å in the crystal)", "method": "Every value is calculated by DFT, and not measured, in our plane-wave PAW DFT code. Each is under its method's name: the screened hybrid HSE06; DD-r²SCAN, which is r²SCAN with a share of 1/ε∞ = 0.22 of unscreened exact exchange; the middle-range hybrid HISS; or plain r²SCAN, whose gap is too narrow. The cell has 144 sites, on r²SCAN's lattice, with one mean-value k-point and smooth cutoffs centred on 510 eV (HSE06 and HISS) and 540 eV (DD-r²SCAN and r²SCAN). Each charge's start came from a search of many sites, shapes and spins in r²SCAN and HSE06, on an earlier build. HSE06 relaxed those starts. To find two states that a downhill path joins, one charge's structure is then given the other charge and relaxed. Each method relaxed both states at those spins, and followed each along the line through the minima, with closed shells kept unpolarised. Lower electronic states were searched for at both minima's structures, and not at the other points. The points take a looser SCF tolerance than the default, which moved a test's energy by under 0.2 meV. Where the carrier leaves its orbital on the defect, the difference of the two curves is extended as a straight line. Levels have Kumagai and Oba's correction (Phys. Rev. B 89, 195205), and count from that method's own band edges. The ions beyond the cell are added, as a second vibration that a point charge displaces, to the relaxation energies, Huang–Rhys factors, light, barriers and cross-sections. Cross-sections follow Alkauskas, Yan and Van de Walle (Phys. Rev. B 90, 075202), on each method's anharmonic curves. All take HSE06's electron–phonon coupling with the bands within 26 meV of the edge, uncorrected for the cell's charge, and a point charge's Sommerfeld factor at HSE06's harmonic mean mass. That analysis is by our own code. There is no spin–orbit coupling, dispersion term, vibrational entropy or narrowing of the gap by vibrations.", "lab_check": {"result": "This kind missed most of the marks that were set before it was compared with measurements. Only its levels passed. The figures are HSE06's, mostly for Si, Ge and GaN, and no gate oxide or silicon nitride was checked.", "levels": "Passed in HSE06 and DD-r²SCAN, and missed in the other two. 55 of 57 were found, and missed by 0.13 eV on average (10% of the gap), and by up to 0.67. DD-r²SCAN's missed by 0.13, HISS's by 0.18 and r²SCAN's by 0.28. Differences within a host missed by 0.14 eV, which is 90% of their mean size, though those over 0.2 eV had the right sign in 93% of pairs. The only three in oxides (Ga₂O₃ and ZnO) were all about 0.4 eV too shallow (34 to 71% of their depth). HSE06's gaps of GaN and AlN are 8% too narrow, and the other hybrids' 5 to 16% too wide. Oxides' gaps may be further off.", "relaxation_energies": "Missed. 20 were too large by 0.17 eV on average (53% of the measured mean), as an offset and not a factor, and the other hybrids' were larger still. In GaN about 0.07 eV of that comes from how the measured ones are defined. Changes within a host were good to 28%, and those over 0.1 eV had the right sign in 96% of pairs. Ten phonon energies were 37% too low, largely as they leave out the ions beyond the cell.", "light": "Missed. All 16 energies were too low, by 0.45 eV on average (17%; DD-r²SCAN's missed by 12% and HISS's by 11%) and by up to 1.3 in ZnO, though changes over 0.2 eV within a host all had the right sign. Ten widths in GaN were within 11% on average, but their order was unreliable.", "cross_sections": "Missed badly. 30 of 44 got a value. The 16 that release under three times their relaxation energy were off by a median factor of 10, and by up to 10⁵. The other 14 were off by a median factor of about 6,000, and by up to 10¹⁰ or more, nearly all too low, as were all 7 at attractive centres.", "barriers": "Missed. The cross-sections' own had a value for only 11, which missed by 0.02 eV on average, or as much as their size. Of the 16 classical barriers on the curves, 8 were under 0.1 eV, and the rest were 0.12 to 2.3 eV. So a high barrier or a small cross-section here doesn't show that the real capture is slow."}, "known_error": "A random sample, of 69 levels of 25 defects, was repeated in HSE06 in a cell about twice as large, at one k-point. In gaps over 2 eV the levels moved by 0.3% of the gap on average, the relaxation energies by 1.5% of their mean and the barriers by 5% of theirs. In narrower gaps those were 1.3%, 7% and 27%, the last mostly in a few cases. Cross-sections typically moved under twofold, but at worst by over 10⁵ (in Ge). By the later, fuller set of those repeats, about one in nine distances between the minima, and one in seven Huang–Rhys factors, moved by 10% or more. Searching 26 crossings in all coordinates changed their barriers by about 20% of their mean, and lowered 5 by over 0.1 eV. In a small cell, VASP's HSE06 repeated 172 sums of the two relaxation energies to 0.3% of their mean in the wider gaps, and to 0.5% in the narrower. In one more it ended in another electronic state, and was 55% higher. A barrier that rests on an extended curve is rough. Searching 61 defects again, with three times the random moves, found a lower state at 7 of their 183 stable charges (4%).", "definitions": "Q is the mass-weighted distance along the straight line from the higher charge's minimum (x = 0) to the lower's (x = 1). A charge's relaxation energy is its energy at the other's structure above its own minimum. Its phonon energy is from the cell's curvature along Q about that minimum, and its Huang–Rhys factor counts the phonons in its relaxation. A barrier on the curves is the least classical energy at which the two states meet, with the carrier at its band's edge. Tunnelling or a crossing off the line can make a real activation energy far lower, and a repulsive centre's field adds to it. Marcus's is (released − λ)²/4λ, for the mean relaxation energy λ, where the two are within twofold. A capture is inverted if it releases more than the final charge's relaxation energy. Light's energies are vertical ones, between the level and that band's edge. They're given where they lie in the gap and both charges keep the carrier on the defect, and don't show that it glows. A width is at half height, for a Gaussian. It takes one vibration along the line for all those in the cell, and so is narrower than they would give wherever soft and stiff ones both take part. A cross-section is for direct capture by many phonons alone, into one final structure, and is the coefficient over √(3kT/m), with the density-of-states mass. It leaves out capture through excited or hydrogen-like states, other vibrations, Auger capture and light, so a real one can be far larger. The carrier is taken to be in its band, though many oxides trap holes by themselves. A host's atom between the sites, with an empty site beside it, has sometimes just swung aside by about 1 Å, with its bonds whole. A small v is a vacancy.", "notes_with_values_in_HSE06_unless_they_name_another_method": ["In this host HSE06 traps a hole with no defect, about 0.11 eV from its band's edge. So a defect binds one only by as much as its level is deeper than that.", "Some of these results are doubtful; see the notes after them."], "band_gap_eV": {"HSE06": 5.72, "DD-r²SCAN": 6.58, "HISS": 6.58, "r²SCAN": 4.59}, "level_above_valence_band_eV": {"HSE06": 4.9, "DD-r²SCAN": 5.3, "HISS": 5.52, "r²SCAN": 4.14}, "distance_between_the_minima_u½Å": {"HSE06": 4.84, "DD-r²SCAN": 4.75, "HISS": 4.57, "r²SCAN": 4.95}, "longest_move_of_an_atom_Å": {"HSE06": 0.3, "DD-r²SCAN": 0.29, "HISS": 0.28, "r²SCAN": 0.31}, "part_of_each_relaxation_energy_from_ions_beyond_the_cell_eV": 0.28, "states": [{"charge": 0, "net_spin_μB": 2, "structure_in_HSE06": "One W lies on a 7-fold site of Hf, with 6 O at 2.07 to 2.17 Å and 1 S at 2.28 Å. One S lies 0.67 Å from a 3-fold site of O, with 1 W at 2.28 Å, 2 Hf at 2.39 to 2.54 Å and 9 O at 2.66 to 3.07 Å. Those two atoms are 2.28 Å apart. Only an atom's twelve nearest neighbours are counted, and others may be as near as the last.", "relaxation_energy_eV": {"HSE06": 1.6, "DD-r²SCAN": 1.62, "HISS": 1.64, "r²SCAN": 1.56}, "phonon_energy_meV": {"HSE06": 28, "DD-r²SCAN": 29, "HISS": 30, "r²SCAN": 27}, "Huang_Rhys_factor": {"HSE06": 50.0, "DD-r²SCAN": 50.0, "HISS": 49.0, "r²SCAN": 51.0}}, {"charge": -1, "net_spin_μB": 3, "structure_in_HSE06": "One W lies 0.43 Å from a 7-fold site of Hf, with 6 O at 2.04 to 2.71 Å and 1 S at 2.31 Å. One S lies 0.61 Å from a 3-fold site of O, with 1 W at 2.31 Å, 2 Hf at 2.38 to 2.54 Å and 7 O at 2.70 to 3.06 Å. Those two atoms are 2.31 Å apart.", "relaxation_is_a_rough_one_from_an_extended_curve_in": "HSE06 and r²SCAN", "relaxation_energy_eV": {"HSE06": 1.39, "DD-r²SCAN": 1.39, "HISS": 1.46, "r²SCAN": 1.3}, "phonon_energy_meV": {"HSE06": 20, "DD-r²SCAN": 21, "HISS": 22, "r²SCAN": 19}, "Huang_Rhys_factor": {"HSE06": 58.0, "DD-r²SCAN": 56.0, "HISS": 56.0, "r²SCAN": 57.0}}], "electron_capture": {"reaction": "S_O–W_Hf(0) + e⁻ → S_O–W_Hf(-1)", "centre": "neutral", "energy_released_eV": {"HSE06": 0.82, "DD-r²SCAN": 1.28, "HISS": 1.06, "r²SCAN": 0.44}, "barrier_rests_on_an_extended_curve_in": "HSE06, DD-r²SCAN and r²SCAN", "barrier_on_the_curves_eV": {"HSE06": 0.08, "DD-r²SCAN": 0.01, "HISS": 0.04}, "Marcus's_barrier_eV": {"HSE06": 0.08, "DD-r²SCAN": 0.01, "HISS": 0.04, "r²SCAN": 0.17}, "absorbed_light_that_frees_the_carrier_eV": {"HSE06": 2.43, "DD-r²SCAN": 2.9, "HISS": 2.69, "r²SCAN": 2.0}, "direct_multiphonon_cross_section_at_300_K_cm²": {"HSE06": 2.1e-16, "DD-r²SCAN": 2.5e-15, "HISS": 6.9e-16, "r²SCAN": 4.8e-18}, "its_range_among_the_hybrids_in_decades": 1.1, "in_HSE06": {"coupling_eV_per_u½Å": 0.0075, "coupling_taken_at": "S_O–W_Hf(-1)", "Sommerfeld_factor_at_300_K": 1.0, "coefficient_at_300_K_cm³_per_s": 1.9e-09, "cross_section_cm²": {"150 K": 1e-16, "450 K": 2.9e-16}, "its_activation_energy_near_300_K_eV": 0.03}}, "hole_capture": {"reaction": "S_O–W_Hf(-1) + h⁺ → S_O–W_Hf(0)", "centre": "attractive", "energy_released_eV": {"HSE06": 4.9, "DD-r²SCAN": 5.3, "HISS": 5.52, "r²SCAN": 4.14}, "barrier_rests_on_an_extended_curve_in": "HSE06, DD-r²SCAN, HISS and r²SCAN", "barrier_on_the_curves_eV": {"DD-r²SCAN": "over 2.5", "HISS": "over 2.5"}, "Marcus's_barrier_eV": {"HSE06": 1.93, "DD-r²SCAN": 2.38, "HISS": "over 2.5", "r²SCAN": 1.29}, "emitted_light_eV": {"HSE06": 3.29, "DD-r²SCAN": 3.68, "HISS": 3.88, "r²SCAN": 2.59}, "its_width_at_0_K_eV": {"HSE06": 0.49, "DD-r²SCAN": 0.5, "HISS": 0.51, "r²SCAN": 0.49}, "doubts_on_the_cross_section": "In HSE06 the capture releases over three times its relaxation energy, where one vibration gives far too little, and other routes usually take over. An attractive centre often captures much faster through its hydrogen-like states.", "direct_multiphonon_cross_section_at_300_K_cm²": {"HSE06": "under 1e-24", "DD-r²SCAN": "under 1e-24", "HISS": "under 1e-24", "r²SCAN": "under 1e-24"}, "in_HSE06": {"coupling_eV_per_u½Å": 0.0054, "coupling_taken_at": "S_O–W_Hf(-1)", "Sommerfeld_factor_at_300_K": 15.0}}, "agreement_between_methods": {"the_level_lies": {"in the gap's upper half": "HSE06, DD-r²SCAN, HISS and r²SCAN"}, "the_lower_barrier_on_the_curves_is": {"the electron's": "HSE06, DD-r²SCAN, HISS and r²SCAN"}, "the_electron's_capture_is": {"not inverted": "HSE06, DD-r²SCAN, HISS and r²SCAN"}, "the_hole's_capture_is": {"inverted": "HSE06, DD-r²SCAN, HISS and r²SCAN"}, "range_of_λ_among_the_hybrids_as_percent_of_its_mean": 3}, "atoms_in_HSE06": {"orbital_that_takes_the_carrier": "By Löwdin's projections at x = 0.5 and one k-point, which can make like atoms differ, it has 64% on W1 (mostly d) and 6% on O5 (mostly p), and 2% on the half of the atoms that is furthest from the defect.", "bonds_and_near_distances_that_change_most_Å_from_0_to_-1": ["O5–W1 2.149 → 2.710", "Hf5–O5 2.325 → 2.108", "O4–W1 2.114 → 2.216", "O6–W1 2.174 → 2.268", "O5–Hf4 2.208 → 2.131", "O5–Hf3 2.142 → 2.067"], "columns": "atom | place at x = 0, in Å from the defect's middle | move to x = 1, in Å | moments at x = 0 and 1, in μB | Bader charges likewise", "nearest_atoms": ["W1 | -1.05 0.42 0.13 | 0.04 0.22 0.20 | 1.47 2.11 | 2.36 1.95", "S1 | 1.05 -0.42 -0.13 | -0.07 -0.02 0.04 | 0.07 0.09 | -1.08 -1.14", "O1 | -0.21 0.91 1.96 | 0.02 -0.03 0.26 | 0.02 0.08 | -1.32 -1.33", "O2 | 0.10 2.04 -0.47 | 0.06 0.06 -0.01 | 0.05 0.08 | -1.31 -1.32", "O3 | -2.55 1.48 1.15 | -0.11 0.05 0.09 | 0.06 0.09 | -1.37 -1.39", "O4 | -2.06 1.35 -1.48 | 0.01 -0.02 -0.03 | 0.04 0.06 | -1.36 -1.40", "O5 | -1.54 -1.12 -1.28 | -0.04 -0.19 -0.17 | 0.04 0.05 | -1.36 -1.37", "O6 | -1.93 -1.20 1.30 | -0.02 0.01 0.00 | 0.04 0.04 | -1.38 -1.39", "Hf1 | 2.18 -2.51 -0.40 | -0.02 0.02 -0.01 | 0.02 0.02 | 2.67 2.67", "Hf2 | 1.61 -0.09 2.32 | 0.00 -0.02 0.02 | 0.02 0.03 | 2.70 2.69", "O7 | 3.15 -1.29 1.33 | 0.02 -0.01 -0.01 | 0.00 0.01 | -1.41 -1.41", "O8 | 1.47 -1.90 -2.43 | -0.01 0.00 -0.01 | 0.00 0.01 | -1.36 -1.36", "Hf3 | -3.07 -2.27 -0.31 | 0.02 0.02 -0.03 | 0.01 0.02 | 2.77 2.77", "Hf4 | -2.65 -0.14 -2.92 | 0.03 -0.03 0.00 | 0.01 0.01 | 2.77 2.77", "Hf5 | -0.38 -2.73 -2.50 | -0.03 0.01 -0.01 | 0.01 0.01 | 2.77 2.77"]}, "curves_in_HSE06": {"columns": "x | Q in u½Å | the cell's energy in eV above its own minimum, of S_O–W_Hf(0) | of S_O–W_Hf(-1). Brackets mark a point that the curve leaves out, as one charge's electrons are changing their state there or before it, and a dash one that wasn't obtained.", "points": ["-0.82 | -3.97 | 2.664 | (3.586)", "-0.65 | -3.15 | 1.454 | (2.382)", "-0.47 | -2.25 | 0.645 | (1.579)", "-0.28 | -1.37 | 0.210 | (1.149)", "0.00 | 0.00 | 0.000 | (0.937)", "0.25 | 1.21 | 0.116 | 0.619", "0.50 | 2.42 | 0.409 | 0.283", "0.75 | 3.63 | 0.820 | 0.072", "1.00 | 4.84 | 1.319 | 0.000", "1.35 | 6.53 | (2.056) | 0.145", "1.71 | 8.26 | – | 0.611", "2.06 | 9.97 | – | 1.416", "2.42 | 11.68 | – | 2.620"]}, "repeats": {"HSE06_in_96_sites_at_one_k_point": {"note": "A relaxation energy is a rough one, from an extended curve.", "level_above_valence_band_eV": 4.87, "distance_u½Å": 4.84, "relaxation_energies_eV": [1.61, 1.41], "barriers_eV": {"electron": 0.07}}}, "host_crystal": {"primitive_cell_Å": ["5.1136 0.0000 -0.0068", "0.0000 5.1816 0.0000", "-0.8647 0.0000 5.2237"], "supercell_matrix": [[-1, 2, -1], [1, 2, 1], [2, -1, -1]], "nearest_image_Å": 12.4, "means_over_directions_in_r²SCAN": {"optical_permittivity": 4.55, "static_permittivity": 17.6, "mean_longitudinal_optical_phonon_meV": 83}, "masses_of_one_band_and_valley_in_HSE06": {"electron": {"density_of_states": 1.6, "harmonic_mean": 1.3}, "hole": {"density_of_states": 3.1, "harmonic_mean": 2.7}}}, "notes_on_the_results": {"notes_with_values_in_HSE06_unless_they_name_another_method": ["This S_O–W_Hf(-1) lies 0.40 eV above the lowest that was found at that charge, and so is metastable. The level between the two charges' lowest states is at 4.50 eV from the valence band's edge.", "At the other charge's structure S_O–W_Hf(-1) has a lower electronic state than the one whose values are given: by 0.64 eV in HISS (net spin 1 μB).", "In DD-r²SCAN the carrier changes its orbital on the defect between the minima. The curves keep to one orbital, so barriers beyond that change are less sure."]}, "run_times": ["HSE06 relaxation and search for lower electronic states in our DFT code, 4 runs (144 atoms): 37 to 65 s each on one H100.", "HSE06 in our DFT code: both charges' relaxations, the points of both curves, and the searches for lower electronic states, 2 runs (96 to 144 atoms): 189 to 335 s each on one H100.", "HSE06 relaxation of the perfect supercell, and band edges in the primitive cell, in our DFT code, 2 runs (96 to 144 atoms): 12 to 19 s each on one H200.", "HSE06 electron–phonon couplings with the band edges in our DFT code (144 atoms): 114 s on one H100.", "DD-r²SCAN in our DFT code: both charges' relaxations, the points of both curves, and the searches for lower electronic states (144 atoms): 386 s on one H100.", "DD-r²SCAN relaxation of the perfect supercell, and band edges in the primitive cell, in our DFT code (144 atoms): 17 s on one H200.", "HISS in our DFT code: both charges' relaxations, the points of both curves, and the searches for lower electronic states (144 atoms): 428 s on one H100.", "HISS relaxation of the perfect supercell, and band edges in the primitive cell, in our DFT code (144 atoms): 49 s on one H200.", "r²SCAN in our DFT code: both charges' relaxations, the points of both curves, and the searches for lower electronic states (144 atoms): 1,877 s on 32 vCPUs (AMD EPYC 9755).", "r²SCAN relaxation of the perfect supercell, and band edges in the primitive cell, in our DFT code (144 atoms): 20 s on 32 vCPUs (AMD EPYC)."]}